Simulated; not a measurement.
{"formula": "NaBa2AcTe4", "space_group": "P2/m", "property": "refractive index and optical absorption", "method": {"name": "r²SCAN+rVV10 by independent particles, moved to HSE06's gap, without excitons, local fields, phonons or spin–orbit coupling", "program": "dft", "known_error": "In our tests on 54 crystals with direct gaps over 1.2 eV, it missed the refractive index measured below the gap by 3% on average, while Abbe numbers were about a quarter too high, and absorption near the edge was often only half the measured."}, "notes": ["If p, d or f levels of Te form a band edge, spin–orbit coupling mixes them, which can brighten a weak or forbidden transition, though not one that parity forbids, and can shrink the spread between polarisations.", "The onsets share the error of HSE06's gap. In our tests on 150 semiconductors to which it gave 1 to 4 eV, HSE06 missed the measured gap by 0.3 eV on average, and was up to about 1 eV too narrow in ionic ones.", "The remaining notes are on the crystal's structure and ground state.", "The gap in r²SCAN+rVV10 is typically 20 to 30% too narrow, by our tests.", "With spin–orbit coupling a gap in r²SCAN+rVV10 is usually too narrow, so it needn't be nearer the real one than the gap without."], "caution": "Some of these results are doubtful; see the notes after them.", "values": {"refractive_index_at_long_wavelengths": 2.42, "electronic_permittivity": 5.83, "refractive_index_at_589_nm": 2.67, "refractive_index_at_589_nm_by_polarisation": {"at 43° from a": 2.63, "along b": 2.66, "at 24° from c": 2.72}, "birefringence_at_long_wavelengths": 0.06, "birefringence_at_589_nm": 0.09, "abbe_number": null, "onset_of_direct_absorption_at_1_per_μm_eV": 2.52, "onset_above_band_gap_eV": 0.74, "onset_of_direct_absorption_at_10_per_μm_eV": 2.75, "direct_absorption_at_589_nm_per_μm": 0.11, "efficiency_of_an_ideal_solar_cell_0.5_μm_thick_by_direct_absorption_percent": 9.9}, "structure": {"cell": {"a": 8.303, "b": 4.856, "c": 8.353, "beta": 109.06}, "sites": [["Na", "1a", 0, 0, 0], ["Ba", "1f", 0, 0.5, 0.5], ["Ba", "1g", 0.5, 0, 0.5], ["Ac", "1e", 0.5, 0.5, 0], ["Te", "2m", 0.2544, 0, 0.7658], ["Te", "2n", 0.2491, 0.5, 0.2369]], "relaxed_in": "r²SCAN+rVV10", "starting_structure": "a calculated one from the Alexandria database"}, "ground_state": {"method": "r²SCAN+rVV10", "program": "dft", "energy_above_hull_meV_per_atom": 29, "magnetic_order": "none"}, "notes_on_the_results": {"notes": ["Every transition is moved up by 0.35 eV, which makes the least direct gap 1.78 eV, as in HSE06. That is also its band gap.", "The transition across r²SCAN+rVV10's least direct gap, at Γ, is weak: its Kane energy 2|p|²/m is 0.03 eV, as a mean over polarisations. That is summed over the 2 transitions within about 0.03 eV of the lowest. The first transition at that point whose mean Kane energy is 1 eV or more lies 0.83 eV higher.", "Direct absorption that is under 1 per μm, but can still matter in a thick piece, begins at the least direct gap of 1.78 eV.", "Some polarisation reaches 1 per μm at 2.46 eV, and at 2.63 eV all of them do, a spread of 0.16 eV. The first polarisation lies at 51° from c and the last at 33° from a, 89° apart.", "Up to 9 eV, the mean ε₂, smoothed by 0.1 eV, has a peak of 9.9 at 5.6 eV.", "Light of 589 nm lies above the direct gap, so the index there is the real part of a complex one, which we haven't tested and which can change fast with the wavelength. The mean index rises by 0.3563 from 656 to 486 nm, for an Abbe number of 4.7, which doesn't count, since the crystal absorbs at or near those wavelengths.", "Sunlight (AM1.5G) offers 20.2 mA/cm² above the band gap of 1.78 eV, of which a film 500 nm thick on a mirror, with no reflection at its front, absorbs 7.4. With only the radiative loss of a perfect absorber with that gap, a film's efficiency would be 9.9%.", "Spin–orbit coupling, which is left out, narrows the least direct gap by 0.26 eV, and may move the onsets by as much. The absorption at 589 nm could then be much stronger."]}, "run_times": {"this_property": ["HSE06 single point with band energies (8 atoms, 54 k-points, bands at 9 k-points): 28 s on 32 vCPUs (Intel Xeon).", "r²SCAN+rVV10 single point with independent-particle optics, 2 runs (8 atoms, 54 k-points): 42 s (1 k-point for the optics, 37 empty bands) and 18 min (76 empty bands, k·p interpolation between the k-points) on 4 vCPUs (Intel Xeon).", "Together these used 89 vCPU-minutes."]}}